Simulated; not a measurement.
{"formula": "PrNiGa", "space_group": "Pnma", "property": "relaxed structure and formation energy", "method": {"name": "r²SCAN", "program": "our DFT code", "known_error": "On compounds of trivalent lanthanides with 4f in the core in our tests, it missed measured volumes by 1.5% and five formation enthalpies by 0.1 eV per atom on average. Its competing phases and elements may have used one too. Put on one zero, their energies agreed within 0.13 meV per atom in nine of ten, but about one magnetic run in fifty ended in another state."}, "notes": ["A learned potential took the relaxation's first steps, and DFT finished it. No distortion of lower symmetry was looked for, except any that an order of spins or orbitals brings, so the crystal may be unstable against one.", "The hull is built from a list of measured and predicted phases of these elements, in the same method. Most of those were relaxed by a learned potential and then loosely by DFT, which in a few left the potential's cell as it was.", "The states at the Fermi level are averaged over about 0.1 eV.", "The formation energy is relative to double hcp Pr, ferromagnetic fcc Ni and α-Ga.", "Pr is calculated as trivalent, with its 4f electrons held in the core, so their moment and levels are left out. Its PAW file is pslibrary's, regenerated with an added f projector that was set by agreement with VASP.", "Holding 4f in the core leaves false steps in formation energy from one lanthanide to the next. The energy above the hull mostly cancels these steps. A frozen 4f shell overstates the lanthanides' contraction. In our r²SCAN tests against measured cells, insulators' volumes were typically 2% too large with Pr or Nd and 1 to 2% too small with Dy to Tm, against 0.5% too large with Y, La or Lu."], "values": {"formation_energy_eV_per_atom": -0.554, "energy_above_hull_meV_per_atom": 14, "band_gap_eV": 0.0, "states_at_fermi_level_per_eV_per_atom": 0.64, "unenhanced_sommerfeld_coefficient_mJ_per_K2_per_mol_of_atoms": 1.5, "density_g_per_cm3": 7.75, "volume_Å3_per_atom": 19.24, "magnetic_order_without_4f_moments": "none", "dimensions_of_bonding": 3, "is_polar": false, "nearest_neighbours_Å": {"Ni–Ga": 2.47, "Pr–Ni": 2.94}, "neighbours": {"Pr": "4 Ni (2 at 2.94, 1 at 2.95 and 1 at 3.01 Å), 6 Ga at 3.11 to 3.27 Å and 4 Pr (2 at 3.40 and 2 at 3.83 Å) [2 more Ni at 3.73 Å]", "Ni": "4 Ga (2 at 2.47 and 2 at 2.62 Å) and 4 Pr (2 at 2.94, 1 at 2.95 and 1 at 3.01 Å)", "Ga": "4 Ni (2 at 2.47 and 2 at 2.62 Å) and 6 Pr at 3.11 to 3.27 Å"}, "shortest_distances_of_other_pairs_Å": {"Ni–Ni": 3.35, "Ga–Ga": 3.85}, "lowest_mixture_of_other_formulas": [{"formula": "Pr3Ni4Ga2", "space_group": "C2/m", "share_of_atoms": 0.5, "formation_energy_eV_per_atom": -0.465, "structure_is_from": "the Materials Project"}, {"formula": "Pr2Ga3", "space_group": "Cmcm", "share_of_atoms": 0.278, "formation_energy_eV_per_atom": -0.763, "structure_is_from": "Alexandria"}, {"formula": "PrNi2Ga", "space_group": "Pmma", "share_of_atoms": 0.222, "formation_energy_eV_per_atom": -0.487, "structure_is_by_analogy": true}], "energy_above_that_mixture_meV_per_atom": -1}, "structure": {"cell": {"a": 7.433, "b": 4.567, "c": 6.8}, "sites": [["Pr", "4c", 0.0329, 0.25, 0.1816], ["Ni", "4c", 0.3513, 0.25, 0.9227], ["Ga", "4c", 0.1828, 0.25, 0.6094]], "relaxed_in": "r²SCAN", "before_relaxation": {"source": "a calculated one from the Materials Project", "space_group": "Pnma", "cell": {"a": 7.209, "b": 4.499, "c": 7.132}, "sites": [["Pr", "4c", 0.0348, 0.25, 0.1857], ["Ni", "4c", 0.3124, 0.25, 0.9057], ["Ga", "4c", 0.1684, 0.25, 0.5871]]}}, "notes_on_the_results": {"notes": ["The crystal lies 14 meV per atom above another structure of this formula, one built by analogy with a form of LaNiGa, in space group P2_1/c. That structure has a formation energy of −0.569 eV per atom and 20.4 Å³ per atom, and is listed with 12 atoms in its primitive cell. On its own mesh of k-points, that structure's gap is zero in r²SCAN.", "No lower state came from starting with parallel or opposed spins."]}, "run_times": {"relaxation_and_ground_state": ["The learned potential PET-OMat, first guess at the structure, which DFT may not use (12 atoms): 11 s on 4 vCPUs (AMD EPYC).", "Our DFT code, r²SCAN single point, 7 runs (12 atoms): from 17 s (144 k-points, light settings) to 50 s (144 k-points, spin-polarised, light settings) on 4 vCPUs (AMD EPYC), summing to 3.8 min.", "Our DFT code, r²SCAN single point, 4 runs: from 14 s (12 atoms, 144 k-points, spin-polarised, light settings) to 25 s (24 atoms, 72 k-points, spin-polarised, light settings) on 16 vCPUs (AMD EPYC), summing to 79 s.", "Our DFT code, r²SCAN relaxation, 2 runs (12 atoms): 11 s (168 k-points, 3 steps) and 27 s (160 k-points, 11 steps) on 16 vCPUs (AMD EPYC).", "Our DFT code, r²SCAN single point with band energies (12 atoms, 192 k-points, bands at 198 k-points): 16 s on 16 vCPUs (AMD EPYC).", "Together these used 51 vCPU-minutes."]}}